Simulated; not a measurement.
{"material": "amorphous SiO₂/largely crystalline HfO₂ with an oxide layer of 50% Be and 50% Mg, at 10.9×10¹⁴ cations/cm²", "family": "thinner and thicker dipole layers between amorphous silica and largely crystalline hafnia", "design": {"dopant": "Be", "codopant": "Mg", "share": 50, "cations": 12}, "added_cations_1e14_per_cm2": {"Be": 5.44, "Mg": 5.44}, "method": "Learned potentials made this structure. NEP89 quenched the two films, and PET-MAD relaxed them, and then, with every mass set to 25 u, melted the middle of the stack at 5000 K, held it at 3200 K for 4.5 ps, cooled it to 1400 K in 9 ps and then to 100 K, and relaxed it. r²SCAN at 500 eV (PAW, Γ point, dipole correction) then relaxed it for up to 12 steps, towards 0.12 eV/Å. Atoms tagged 0 stayed where the potentials put them, and those tagged 2 moved as one body. The undoped stacks' and crystalline oxides' values were calculated beforehand in the DFT code, with the same PAW files. A threshold shift is the vacuum step of a blank, which is the same stack with a layer of HfO₂, less this stack's. The blank's layer has as many cations as this one. What HSE06 adds to the blank is taken from a blank with eight. No cell was tested for whether bonds still join the silica to the hafnia.", "check_against_measurements": "At this dose the method failed its check. With La, Al and Y, mean shifts from the blank were 0.37 V off, where predicting no shift gives 0.29, though the three came out in the measured order. From the stack with no layer, which wasn't the check's zero, they were 0.20 V off. The measured values were interpolated or scaled from other doses, and the other elements and quantities are unchecked at this one. No measured shift was compared for Be. Measured with Mg alone, in other stacks: −0.2 V (Ritzenthaler et al., ICICDT 2015) and −0.5 V (Sato et al., VLSI Symposium 2008), both at unknown doses.", "limits": "There is no silicon channel, gate metal or fixed charge, and the layer was put at the interface by hand. The potentials have no explicit long-range electrostatics. PET-MAD's energies favour large dipoles more than r²SCAN's do, so it probably exaggerates differences between layers. The slab's free faces can set its gap. The melt's height is fixed by an assumed volume for each oxide, which the added thickness mostly repeats.", "note": "This is one small glass. Its step scatters from glass to glass by 0.6 to 1.2 V, depending on the layer, so only the mean of many is a prediction. A state's shares are as the DFT code divides it among the atoms, and another division would give other shares.", "zero_of_the_shifts": "The blank only adds HfO₂ to HfO₂, which should shift nothing, yet its vacuum step lies 0.41 ± 0.05 V from that of the stack with no layer, for an unknown cause. So the zero of these shifts is unsure by about that much, and those from the blank were mostly more negative than the measured ones. This layer's mean shift is negative from the blank and positive from the stack with no layer, so the calculation doesn't show which way it moves a threshold.", "threshold_shift_of_all_cells_V": {"mean": -0.399, "standard_error": 0.084, "cells": 128, "mean_from_the_stack_with_no_layer": 0.011}, "r2SCAN": {"vacuum_step_hafnia_less_silica_eV": -2.121, "slab_gap_eV": 3.576, "highest_filled_state_shares": {"Si": 0.05, "O": 0.93, "Hf": 0.0, "Be": 0.01, "Mg": 0.01}, "lowest_empty_state_shares": {"Si": 0.0, "O": 0.4, "Hf": 0.6, "Be": 0.0, "Mg": 0.0}, "threshold_shift_V": 0.278, "largest_force_left_eV_per_angstrom": 0.069, "dopants": {"Be": {"effective_coordination_number": 3.32, "oxygen_bond_angstrom": 1.595, "share_of_its_oxygens_on_Si": 0.42, "share_of_its_oxygens_on_Hf": 0.74}, "Mg": {"effective_coordination_number": 4.4, "oxygen_bond_angstrom": 2.008, "share_of_its_oxygens_on_Si": 0.71, "share_of_its_oxygens_on_Hf": 0.52}}, "Si_O_Si_bridges": 36, "oxygens_on_one_Si": 24, "O_O_bonds": 0}, "structure_from_the_learned_potentials": {"cell_angstrom": [10.5, 10.5, 29.0], "elements": "Si O O O O Si O Si O O O O O O O O Si O O O O Si Si O Si Si Si Si O O O O O O O O O Si O O O Si Si O O O Si O Si Si Si Si O O Si O O O O O O O Si Si O O Si Si O Si O O Hf O O O Hf O O Hf O Hf Hf Hf O O O Hf Hf Hf O O O O O O O O O O O Hf O Hf Hf O O O Hf Hf O Hf O Hf O O O O O Hf Hf O O O O O Hf O O O O Hf Hf O Hf O O O O O O O Hf Hf Be O O O Be Mg O Be Mg Be Mg O Mg Mg Be O Mg O O Be O O O O", "tags": "111110011001101000000000011101110111111111001001100110110110101100000001212111111121211212121212122122221121111111212222212221112212211122221222111111111111111111111111", "positions_angstrom": [[4.358, 0.574, 12.043], [7.469, 5.226, 11.868], [1.746, 9.773, 13.616], [1.983, 5.34, 12.538], [4.151, 0.442, 10.43], [8.188, 0.898, 7.04], [1.486, 5.811, 5.391], [7.076, 0.92, 13.412], [5.842, 6.444, 15.486], [5.612, 6.841, 7.387], [10.018, 4.666, 8.65], [5.681, 3.054, 15.432], [10.036, 6.274, 11.936], [2.063, 1.444, 8.011], [9.007, 9.379, 10.428], [3.98, 1.221, 6.062], [5.26, 0.381, 6.633], [0.76, 6.857, 7.706], [5.217, 0.581, 8.233], [10.128, 4.132, 6.144], [8.543, 2.496, 7.366], [6.962, 6.324, 8.186], [1.515, 7.2, 6.3], [6.756, 0.891, 6.228], [4.861, 9.972, 9.342], [1.11, 6.352, 11.463], [10.042, 0.122, 10.757], [7.371, 7.019, 15.295], [9.312, 0.175, 6.065], [3.703, 4.399, 14.177], [9.419, 4.357, 13.439], [1.028, 2.428, 14.096], [3.102, 7.544, 6.514], [1.234, 10.383, 10.371], [3.58, 7.022, 13.829], [1.761, 7.757, 11.493], [6.304, 9.482, 10.012], [2.531, 6.095, 18.22], [3.181, 1.451, 12.676], [10.088, 1.328, 9.551], [6.345, 5.756, 9.618], [3.593, 5.566, 13.064], [1.259, 4.335, 6.104], [4.125, 8.691, 8.648], [1.409, 5.634, 10.036], [7.865, 5.227, 7.32], [2.407, 1.551, 6.38], [0.244, 8.203, 15.205], [8.748, 5.661, 12.756], [0.943, 5.465, 8.527], [9.067, 4.085, 7.399], [7.8, 9.175, 9.354], [7.051, 9.806, 13.11], [0.387, 9.993, 7.93], [1.275, 9.443, 15.098], [4.578, 9.501, 12.385], [1.448, 0.438, 5.684], [8.282, 6.189, 16.375], [7.053, 0.671, 15.072], [7.754, 7.709, 8.619], [6.269, 7.52, 11.741], [8.077, 10.421, 8.385], [6.175, 6.022, 11.248], [1.344, 1.795, 15.527], [0.643, 8.482, 5.747], [5.111, 9.277, 6.308], [0.287, 9.986, 6.307], [4.492, 8.036, 7.192], [2.027, 2.975, 5.647], [0.948, 0.635, 8.931], [1.867, 4.512, 7.607], [2.986, 1.77, 15.83], [8.517, 9.609, 22.071], [5.087, 9.415, 15.168], [4.636, 9.602, 23.557], [5.848, 0.689, 17.532], [9.997, 0.94, 19.496], [6.209, 9.602, 19.632], [8.877, 9.595, 19.874], [10.313, 6.784, 16.439], [6.878, 7.6, 18.292], [5.112, 7.763, 19.394], [0.682, 0.848, 23.168], [4.169, 7.767, 15.774], [7.402, 0.86, 21.788], [8.804, 6.08, 19.947], [8.159, 6.704, 13.901], [5.934, 0.855, 23.181], [7.739, 5.716, 18.341], [3.274, 6.093, 22.077], [0.921, 9.818, 19.294], [1.827, 9.595, 23.595], [5.962, 5.739, 19.46], [4.636, 6.097, 23.559], [7.083, 3.689, 18.109], [1.829, 6.092, 23.596], [6.257, 2.194, 19.83], [7.082, 6.109, 23.609], [1.831, 2.594, 23.595], [0.36, 5.084, 15.637], [4.686, 4.352, 21.593], [0.684, 7.846, 23.172], [4.682, 0.85, 21.596], [0.683, 4.345, 23.171], [2.537, 2.665, 18.032], [0.668, 0.329, 15.745], [4.639, 2.604, 23.55], [4.282, 3.677, 17.724], [7.07, 2.193, 16.419], [10.488, 7.927, 19.55], [0.903, 2.4, 19.372], [4.925, 0.659, 19.433], [3.445, 6.439, 19.544], [0.093, 4.437, 19.616], [9.929, 0.86, 21.584], [3.621, 2.569, 19.921], [9.934, 7.854, 21.588], [4.686, 7.845, 21.599], [9.886, 9.609, 23.542], [5.933, 4.355, 23.183], [8.52, 6.108, 22.077], [4.442, 8.434, 17.686], [7.404, 7.857, 21.791], [7.082, 2.606, 23.603], [7.079, 9.606, 23.6], [9.36, 8.079, 17.9], [5.226, 3.883, 19.474], [8.794, 3.083, 15.722], [2.156, 0.845, 21.78], [9.888, 6.103, 23.55], [8.898, 2.704, 19.986], [8.518, 2.609, 22.072], [3.272, 9.596, 22.078], [0.821, 6.196, 20.124], [7.643, 9.434, 18.154], [1.285, 7.147, 17.878], [9.931, 4.357, 21.587], [2.16, 7.844, 21.787], [7.404, 4.362, 21.793], [2.156, 4.345, 21.782], [3.566, 9.531, 19.994], [9.89, 2.605, 23.544], [5.935, 7.852, 23.186], [3.272, 2.597, 22.073], [6.613, 9.618, 14.886], [9.659, 4.737, 17.874], [8.408, 1.064, 18.138], [9.99, 0.608, 12.229], [6.068, 8.928, 12.194], [1.288, 0.954, 12.728], [3.405, 6.062, 16.83], [10.066, 3.887, 16.459], [2.918, 8.546, 12.697], [2.43, 10.047, 19.078], [0.854, 4.363, 13.894], [5.608, 1.418, 12.772], [4.212, 2.487, 14.116], [4.07, 0.047, 16.489], [8.774, 3.116, 14.114], [7.471, 8.594, 15.745], [4.666, 4.679, 15.951], [4.719, 5.44, 11.872], [3.129, 0.653, 18.213], [7.647, 2.447, 19.091], [2.593, 9.079, 15.975], [0.823, 2.746, 16.748], [8.027, 2.154, 13.235], [1.892, 4.6, 18.465]]}, "structure_after_r2SCAN": {"cell_angstrom": [10.5, 10.5, 29.0], "elements": "Si O O O O Si O Si O O O O O O O O Si O O O O Si Si O Si Si Si Si O O O O O O O O O Si O O O Si Si O O O Si O Si Si Si Si O O Si O O O O O O O Si Si O O Si Si O Si O O Hf O O O Hf O O Hf O Hf Hf Hf O O O Hf Hf Hf O O O O O O O O O O O Hf O Hf Hf O O O Hf Hf O Hf O Hf O O O O O Hf Hf O O O O O Hf O O O O Hf Hf O Hf O O O O O O O Hf Hf Be O O O Be Mg O Be Mg Be Mg O Mg Mg Be O Mg O O Be O O O O", "tags": "111110011001101000000000011101110111111111001001100110110110101100000001212111111121211212121212122122221121111111212222212221112212211122221222111111111111111111111111", "positions_angstrom": [[4.525, 0.327, 12.09], [7.695, 4.994, 11.792], [2.011, 9.405, 13.664], [2.232, 5.014, 12.501], [4.192, 0.36, 10.502], [8.188, 0.898, 7.04], [1.486, 5.811, 5.391], [7.295, 0.586, 13.422], [6.2, 6.042, 15.511], [5.612, 6.841, 7.387], [10.018, 4.666, 8.65], [6.005, 2.676, 15.388], [10.275, 5.978, 11.967], [2.063, 1.444, 8.011], [9.025, 9.347, 10.414], [3.98, 1.221, 6.062], [5.26, 0.381, 6.633], [0.76, 6.857, 7.706], [5.217, 0.581, 8.233], [10.128, 4.132, 6.144], [8.543, 2.496, 7.366], [6.962, 6.324, 8.186], [1.515, 7.2, 6.3], [6.756, 0.891, 6.228], [4.861, 9.972, 9.342], [1.336, 6.096, 11.49], [10.117, 0.027, 10.778], [7.725, 6.615, 15.324], [9.312, 0.175, 6.065], [3.981, 4.048, 14.159], [9.628, 4.009, 13.396], [1.236, 1.994, 14.155], [3.102, 7.544, 6.514], [1.285, 10.297, 10.321], [3.848, 6.658, 13.844], [1.984, 7.498, 11.567], [6.312, 9.446, 9.998], [2.946, 5.568, 18.219], [3.364, 1.149, 12.804], [10.118, 1.298, 9.638], [6.436, 5.646, 9.592], [3.836, 5.218, 13.054], [1.259, 4.335, 6.104], [4.125, 8.691, 8.648], [1.526, 5.504, 10.003], [7.865, 5.227, 7.32], [2.407, 1.551, 6.38], [0.615, 7.726, 15.24], [8.977, 5.335, 12.722], [0.943, 5.465, 8.527], [9.067, 4.085, 7.399], [7.81, 9.17, 9.345], [7.284, 9.483, 13.085], [0.387, 9.993, 7.93], [1.597, 9.011, 15.146], [4.765, 9.25, 12.351], [1.448, 0.438, 5.684], [8.66, 5.736, 16.341], [7.354, 0.27, 15.068], [7.754, 7.709, 8.619], [6.448, 7.288, 11.73], [8.077, 10.421, 8.385], [6.37, 5.797, 11.229], [1.613, 1.352, 15.566], [0.643, 8.482, 5.747], [5.111, 9.277, 6.308], [0.287, 9.986, 6.307], [4.492, 8.036, 7.192], [2.027, 2.975, 5.647], [0.948, 0.635, 8.931], [1.867, 4.512, 7.607], [3.27, 1.356, 15.862], [9.011, 9.031, 22.051], [5.447, 8.964, 15.156], [5.13, 9.024, 23.537], [6.09, 0.404, 17.472], [10.453, 0.384, 19.474], [6.674, 9.099, 19.516], [9.367, 9.016, 19.869], [10.724, 6.251, 16.424], [7.299, 7.056, 18.265], [5.549, 7.248, 19.359], [1.176, 0.27, 23.148], [4.513, 7.332, 15.776], [7.896, 0.282, 21.768], [9.255, 5.493, 19.932], [8.418, 6.364, 13.884], [6.428, 0.277, 23.162], [8.164, 5.192, 18.325], [3.768, 5.515, 22.057], [1.384, 9.255, 19.303], [2.321, 9.017, 23.576], [6.408, 5.204, 19.459], [5.13, 5.519, 23.539], [7.51, 3.157, 18.118], [2.323, 5.514, 23.576], [6.714, 1.645, 19.836], [7.576, 5.531, 23.59], [2.326, 2.016, 23.575], [0.73, 4.579, 15.579], [5.18, 3.775, 21.574], [1.179, 7.268, 23.153], [5.177, 0.272, 21.576], [1.178, 3.767, 23.152], [2.959, 2.147, 18.02], [0.973, -0.132, 15.834], [5.134, 2.027, 23.531], [4.686, 3.212, 17.721], [7.359, 1.795, 16.397], [10.965, 7.369, 19.544], [1.35, 1.857, 19.384], [5.363, 0.138, 19.382], [3.894, 5.9, 19.514], [0.513, 3.895, 19.574], [10.423, 0.282, 21.564], [4.088, 2.021, 19.894], [10.428, 7.276, 21.569], [5.181, 7.267, 21.579], [10.381, 9.031, 23.522], [6.427, 3.777, 23.164], [9.014, 5.531, 22.057], [4.844, 7.945, 17.68], [7.899, 7.279, 21.771], [7.576, 2.028, 23.584], [7.573, 9.028, 23.581], [9.788, 7.499, 17.909], [5.686, 3.342, 19.449], [9.11, 2.669, 15.698], [2.65, 0.267, 21.76], [10.382, 5.525, 23.53], [9.346, 2.135, 19.957], [9.012, 2.031, 22.053], [3.766, 9.018, 22.058], [1.282, 5.627, 20.115], [8.166, 8.845, 18.118], [1.698, 6.615, 17.868], [10.425, 3.779, 21.568], [2.654, 7.266, 21.767], [7.898, 3.784, 21.773], [2.65, 3.767, 21.762], [4.036, 8.975, 19.976], [10.384, 2.027, 23.524], [6.429, 7.274, 23.166], [3.766, 2.019, 22.054], [6.964, 9.219, 14.88], [10.069, 4.266, 17.831], [8.788, 0.477, 18.155], [10.158, 0.355, 12.295], [6.247, 8.679, 12.195], [1.489, 0.548, 12.739], [3.785, 5.597, 16.812], [10.42, 3.398, 16.433], [3.207, 8.2, 12.744], [2.885, 9.481, 19.06], [1.091, 3.916, 13.794], [5.807, 1.096, 12.827], [4.465, 2.149, 14.152], [4.42, -0.374, 16.449], [9.016, 2.763, 14.101], [7.844, 8.197, 15.794], [5.018, 4.28, 15.936], [4.955, 5.148, 11.864], [3.506, 0.124, 18.217], [8.092, 1.839, 19.065], [2.949, 8.659, 15.978], [1.123, 2.271, 16.813], [8.195, 1.853, 13.234], [2.3, 4.074, 18.43]]}, "run_times": ["melt and quench of 2 cells with the learned potential PET-MAD, 64 runs (168 atoms): 2,767 to 6,503 s each on 4 vCPUs (AMD EPYC, Intel Xeon).", "r²SCAN relaxation, 128 runs (168 atoms): 121 to 727 s each on 16 vCPUs (AMD EPYC, Intel Xeon).", "HSE06 single point, 4 runs (168 atoms): 395 to 955 s each on 16 vCPUs (AMD EPYC, Intel Xeon)."]}